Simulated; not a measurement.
{"material": "amorphous Ti₀.₈La₀.₂O₁.₉ on 4H-SiC", "family": "amorphous insulators on GaN and silicon carbide", "design": {"channel": "4H-SiC", "host": "Ti", "guest": "La", "share": 0.2, "nitrogen": 0}, "what": "one cell of amorphous Ti₀.₈La₀.₂O₁.₉", "formula": "La8Ti32O76", "method": "Quenched from the melt with the learned potential PET-MAD, which also gave the vibrations, and relaxed with its cell in r²SCAN (our DFT code). The gap with vibrations is from one snapshot, so its difference from the gap at rest is noisy. A gap is at Γ. It passes over one filled level for every 20 anions, and up to as many empty ones that are spread over fewer than ten atoms. The number of empty levels that are passed over is 2 in r²SCAN, 1 in HSE06, and in dielectric-dependent PBE0 1 at rest and 1 in the snapshot. So those four gaps may not all end on the same level. With 1 empty level passed over in each, and the same filled ones, the gaps would be 3.22, 4.38, 4.91 and 4.54 eV. Our DFT code is version 0.2.0, and VASP is version 6.6.1, in our patched build r10. PET-MAD gives forces in two ways, as the gradient of its energy and by a quicker direct prediction, which needn't agree with it. This cell was quenched with the gradient, and the glasses in the method's own check against measurements with the direct forces. The optical permittivity is from r²SCAN in VASP.", "check_against_measurements": {"summary": "Barriers for holes were compared with 18 photoemission values from three groups, mostly of simple oxides on GaN. A change of insulator within one group's values was 0.63 eV off, against 1.03 eV for predicting no change, but among the metal oxides alone it was hardly better than predicting no change. Barriers for electrons failed the same check (1.6 eV off, no better than no change), and oxynitrides, the interface's own dipole and the other properties are unchecked.", "properties": {"barrier for holes": {"bar": "missed, with an error in a change of 0.63 eV, where 0.5 was allowed and predicting no change gives 1.03", "least_change_taken_as_resolved": "0.65 eV"}}, "failed": {"barrier for electrons": "an error in a change of 1.63 eV, against a bar of 0.50 and 1.60 for predicting no change"}}, "known_limit": "Against 12 measured cases on GaN and SiC, ten of this method's conduction edges were within about 0.8 eV, as often high as low. MgO's was about 3 eV too low, and that of an oxide of Al and Ti 1.5 eV too high. So a change in the barrier for electrons between insulators was no better than predicting none.", "caveats": ["By our own rule, a cell is partly crystallised if its cations' strongest Bragg peak is over half a perfect crystal's. Glassy ones have 0.15 to 0.4 of it, and some lie between.", "The hybrid's gaps of these glasses can miss those of real films by about 2 eV either way. Silica's is 9.9 eV against a measured 8.9 (Afanas'ev and Stesmans, 2000), and MgO's barriers on GaN are 2.3 eV for holes and 0.1 for electrons, against a measured 1.2 and 2.8 (Supardan and colleagues, 2019)."], "quench_ps": 13.8, "partly_crystallised": false, "density_g_cm3": 4.06, "optical_permittivity_zz": 4.468, "gap_ev": {"r2scan": 3.234, "hse06": 4.382, "dielectric_dependent_pbe0": 4.907, "dielectric_dependent_pbe0_with_vibrations": 4.537}, "cations": {"La": {"anions_around": 7.375, "median_bond_angstrom": 2.514}, "Ti": {"anions_around": 5.281, "median_bond_angstrom": 1.919}}, "largest_force_left_ev_angstrom": 0.051, "structure_from_learned_potential": {"lattice_angstrom": [[11.672, 0.0, 0.0], [0.0, 11.672, 0.0], [0.0, 0.0, 11.672]], "sites_fractional": [["O", 0.0522, 0.7862, 0.6521], ["O", 0.8196, 0.2463, 0.4498], ["O", 0.8835, 0.8712, 0.2226], ["O", 0.5978, 0.9665, 0.8166], ["O", 0.6941, 0.4439, 0.5139], ["O", 0.9169, 0.4718, 0.9831], ["O", 0.4761, 0.7647, 0.4178], ["Ti", 0.2271, 0.06, 0.8215], ["O", 0.0586, 0.2654, 0.0748], ["O", 0.6898, 0.5822, 0.1254], ["O", 0.0506, 0.3542, 0.3231], ["O", 0.3997, 0.0716, 0.8585], ["O", 0.2503, 0.2094, 0.906], ["O", 0.106, 0.6335, 0.9469], ["Ti", 0.0981, 0.2607, 0.9254], ["O", 0.9936, 0.5842, 0.1887], ["Ti", 0.9066, 0.2373, 0.5869], ["Ti", 0.7385, 0.9025, 0.7686], ["O", 0.7365, 0.4005, 0.2827], ["O", 0.7791, 0.9541, 0.9242], ["O", 0.3591, 0.5035, 0.3003], ["Ti", 0.8532, 0.0251, 0.2148], ["Ti", 0.2524, 0.0449, 0.3974], ["Ti", 0.3448, 0.1297, 0.1613], ["Ti", 0.3164, 0.4418, 0.1707], ["O", 0.2788, 0.8791, 0.3292], ["Ti", 0.4496, 0.4921, 0.9393], ["O", 0.6088, 0.2054, 0.3094], ["O", 0.9191, 0.402, 0.5629], ["La", 0.6597, 0.1249, 0.9709], ["Ti", 0.809, 0.4081, 0.4244], ["Ti", 0.1446, 0.669, 0.6022], ["O", 0.5787, 0.5703, 0.3673], ["O", 0.8429, 0.1712, 0.9095], ["O", 0.7296, 0.3245, 0.0298], ["O", 0.1844, 0.1081, 0.2541], ["La", 0.4385, 0.9066, 0.9775], ["O", 0.7873, 0.2171, 0.6741], ["O", 0.5423, 0.881, 0.1856], ["O", 0.5257, 0.4054, 0.1743], ["Ti", 0.0756, 0.2229, 0.2263], ["O", 0.1129, 0.3032, 0.6183], ["La", 0.6193, 0.6528, 0.5318], ["O", 0.2446, 0.7296, 0.513], ["O", 0.0882, 0.5537, 0.4849], ["La", 0.5021, 0.0315, 0.6513], ["O", 0.1554, 0.4285, 0.9302], ["O", 0.9819, 0.1067, 0.5718], ["O", 0.7394, 0.7501, 0.7714], ["Ti", 0.2617, 0.2592, 0.5946], ["Ti", 0.176, 0.5458, 0.8274], ["Ti", 0.9645, 0.8508, 0.0699], ["La", 0.5163, 0.3821, 0.3813], ["O", 0.3804, 0.547, 0.0683], ["O", 0.8066, 0.0367, 0.3747], ["O", 0.7261, 0.7704, 0.4064], ["O", 0.9004, 0.5333, 0.3734], ["Ti", 0.3859, 0.7179, 0.7407], ["O", 0.3608, 0.3797, 0.5299], ["O", 0.2831, 0.9994, 0.0873], ["Ti", 0.1198, 0.8412, 0.7989], ["Ti", 0.2398, 0.8724, 0.1755], ["O", 0.3704, 0.993, 0.4949], ["O", 0.1625, 0.4782, 0.1683], ["O", 0.9483, 0.1517, 0.2471], ["O", 0.7074, 0.0511, 0.1622], ["Ti", 0.0488, 0.506, 0.3203], ["La", 0.4829, 0.6691, 0.2294], ["O", 0.219, 0.7096, 0.7585], ["O", 0.3397, 0.7779, 0.1162], ["O", 0.6878, 0.9282, 0.6068], ["O", 0.4507, 0.3323, 0.9467], ["O", 0.6055, 0.0022, 0.4015], ["Ti", 0.3911, 0.4668, 0.6582], ["O", 0.2952, 0.1306, 0.6858], ["La", 0.7675, 0.6168, 0.9144], ["O", 0.1331, 0.9737, 0.4717], ["Ti", 0.0231, 0.9571, 0.5794], ["O", 0.4909, 0.0968, 0.096], ["O", 0.4641, 0.7476, 0.8621], ["Ti", 0.6712, 0.4242, 0.1411], ["O", 0.5611, 0.2121, 0.7788], ["O", 0.869, 0.7292, 0.0461], ["O", 0.3508, 0.5439, 0.8219], ["O", 0.8877, 0.9757, 0.7428], ["O", 0.4431, 0.6173, 0.6287], ["Ti", 0.6808, 0.147, 0.4231], ["O", 0.0984, 0.8185, 0.1399], ["O", 0.9882, 0.3137, 0.8293], ["Ti", 0.3594, 0.8354, 0.4765], ["O", 0.9053, 0.8815, 0.5107], ["Ti", 0.7601, 0.9089, 0.4649], ["O", 0.2558, 0.1892, 0.4589], ["O", 0.542, 0.4236, 0.6811], ["O", 0.0113, 0.8693, 0.9074], ["O", 0.4108, 0.84, 0.6436], ["O", 0.2492, 0.9077, 0.8719], ["Ti", 0.559, 0.0196, 0.2412], ["Ti", 0.6461, 0.3049, 0.6868], ["Ti", 0.9169, 0.0268, 0.8888], ["Ti", 0.0597, 0.4518, 0.6108], ["O", 0.7513, 0.3934, 0.8015], ["La", 0.8187, 0.6777, 0.2443], ["O", 0.2197, 0.518, 0.6562], ["O", 0.3334, 0.3344, 0.7365], ["O", 0.936, 0.0091, 0.0668], ["O", 0.3105, 0.2828, 0.1693], ["O", 0.1289, 0.974, 0.7141], ["O", 0.5879, 0.5388, 0.9271], ["Ti", 0.3976, 0.2354, 0.8405], ["Ti", 0.8466, 0.3371, 0.9055], ["O", 0.0361, 0.5464, 0.7345], ["O", 0.0759, 0.1029, 0.8813], ["Ti", 0.0554, 0.5252, 0.0452], ["O", 0.4035, 0.0759, 0.292], ["O", 0.5976, 0.2129, 0.5488]]}, "structure_after_r2scan": {"lattice_angstrom": [[11.79, 0.065, 0.038], [0.065, 12.003, -0.296], [0.038, -0.296, 11.161]], "sites_fractional": [["O", 0.0537, 0.782, 0.6402], ["O", 0.8128, 0.2528, 0.4805], ["O", 0.8839, 0.8769, 0.2195], ["O", 0.6004, 0.972, 0.8151], ["O", 0.6747, 0.426, 0.5492], ["O", 0.9171, 0.4559, 0.9774], ["O", 0.4644, 0.7664, 0.3815], ["Ti", 0.2333, 0.0592, 0.8151], ["O", 0.0539, 0.2688, 0.0648], ["O", 0.7231, 0.5679, 0.1314], ["O", 0.0399, 0.3456, 0.333], ["O", 0.3972, 0.0718, 0.8568], ["O", 0.2449, 0.205, 0.9147], ["O", 0.1124, 0.6167, 0.9659], ["Ti", 0.0935, 0.2555, 0.9104], ["O", 0.9951, 0.5733, 0.1928], ["Ti", 0.9029, 0.2529, 0.6361], ["Ti", 0.7415, 0.9005, 0.7689], ["O", 0.7343, 0.3833, 0.3033], ["O", 0.7825, 0.9591, 0.925], ["O", 0.3647, 0.5027, 0.2978], ["Ti", 0.8536, 0.0273, 0.2097], ["Ti", 0.2422, 0.0459, 0.3991], ["Ti", 0.3449, 0.1254, 0.1646], ["Ti", 0.3118, 0.4293, 0.1705], ["O", 0.2612, 0.8839, 0.3246], ["Ti", 0.46, 0.4836, 0.9277], ["O", 0.6033, 0.2043, 0.3063], ["O", 0.919, 0.4063, 0.5814], ["La", 0.6604, 0.1277, 0.9626], ["Ti", 0.7993, 0.4043, 0.4537], ["Ti", 0.1458, 0.6661, 0.5993], ["O", 0.5893, 0.5747, 0.3699], ["O", 0.8547, 0.1677, 0.9191], ["O", 0.7288, 0.3203, 0.0213], ["O", 0.1828, 0.1212, 0.2479], ["La", 0.4467, 0.9087, 0.9709], ["O", 0.7711, 0.2388, 0.7202], ["O", 0.5481, 0.8903, 0.1691], ["O", 0.547, 0.4244, 0.1704], ["Ti", 0.0672, 0.223, 0.2231], ["O", 0.1239, 0.3096, 0.6118], ["La", 0.599, 0.6966, 0.5244], ["O", 0.2519, 0.7236, 0.5119], ["O", 0.0884, 0.549, 0.4819], ["La", 0.5067, 0.0339, 0.6398], ["O", 0.1467, 0.4172, 0.9108], ["O", 0.9638, 0.122, 0.598], ["O", 0.7337, 0.7528, 0.7708], ["Ti", 0.2704, 0.262, 0.5959], ["Ti", 0.1818, 0.5447, 0.8334], ["Ti", 0.9687, 0.8447, 0.0646], ["La", 0.5203, 0.3892, 0.3789], ["O", 0.3675, 0.523, 0.0597], ["O", 0.8083, 0.049, 0.3757], ["O", 0.7195, 0.7875, 0.3902], ["O", 0.8882, 0.5249, 0.3843], ["Ti", 0.3837, 0.719, 0.7244], ["O", 0.3813, 0.37, 0.5385], ["O", 0.2868, 0.989, 0.0876], ["Ti", 0.1251, 0.8446, 0.7867], ["Ti", 0.244, 0.8611, 0.1614], ["O", 0.3512, 0.9839, 0.503], ["O", 0.1572, 0.4519, 0.1707], ["O", 0.9402, 0.157, 0.2401], ["O", 0.7108, 0.0519, 0.1565], ["Ti", 0.0322, 0.4935, 0.3274], ["La", 0.4932, 0.6392, 0.1992], ["O", 0.2177, 0.7095, 0.7575], ["O", 0.3505, 0.7701, 0.1057], ["O", 0.6881, 0.9221, 0.6032], ["O", 0.453, 0.3285, 0.9574], ["O", 0.6075, 0.0133, 0.4094], ["Ti", 0.3882, 0.4675, 0.6695], ["O", 0.297, 0.1363, 0.6847], ["La", 0.7618, 0.6128, 0.9105], ["O", 0.1119, 0.0039, 0.4659], ["Ti", 0.0073, 0.9749, 0.5857], ["O", 0.4922, 0.0943, 0.0924], ["O", 0.4675, 0.7511, 0.8433], ["Ti", 0.6934, 0.4202, 0.1502], ["O", 0.5488, 0.2121, 0.775], ["O", 0.8745, 0.7257, 0.0404], ["O", 0.3477, 0.5522, 0.8294], ["O", 0.8919, 0.9676, 0.7363], ["O", 0.4489, 0.6028, 0.6251], ["Ti", 0.6823, 0.1562, 0.4227], ["O", 0.1006, 0.8095, 0.1319], ["O", 0.9756, 0.3007, 0.7956], ["Ti", 0.3504, 0.832, 0.458], ["O", 0.9054, 0.8907, 0.5011], ["Ti", 0.7606, 0.9203, 0.4556], ["O", 0.2713, 0.1888, 0.454], ["O", 0.5262, 0.4297, 0.7503], ["O", 0.0174, 0.8653, 0.8998], ["O", 0.4349, 0.8241, 0.6191], ["O", 0.2566, 0.9096, 0.8574], ["Ti", 0.5588, 0.0231, 0.2352], ["Ti", 0.6336, 0.3208, 0.6895], ["Ti", 0.9209, 0.0301, 0.8953], ["Ti", 0.0656, 0.4511, 0.6108], ["O", 0.7474, 0.4271, 0.8101], ["La", 0.8333, 0.6841, 0.25], ["O", 0.2264, 0.5143, 0.6521], ["O", 0.3263, 0.338, 0.7496], ["O", 0.9497, 0.0043, 0.0642], ["O", 0.3386, 0.279, 0.1861], ["O", 0.1349, 0.9715, 0.6991], ["O", 0.571, 0.5726, 0.9654], ["Ti", 0.3959, 0.235, 0.8449], ["Ti", 0.8383, 0.338, 0.8927], ["O", 0.0448, 0.5548, 0.7346], ["O", 0.0755, 0.1027, 0.8683], ["Ti", 0.0561, 0.5034, 0.0469], ["O", 0.4021, 0.0664, 0.2928], ["O", 0.5966, 0.2175, 0.5547]]}, "run_times": ["r²SCAN and HSE06 on the channel's crystal in our DFT code (8 atoms): 8 s on 16 vCPUs (Intel Xeon).", "melt and quench of the insulator on the channel with PET-MAD, 10 runs (267 atoms): 861 to 1,700 s each on 16 vCPUs (AMD EPYC, Intel Xeon).", "r²SCAN relaxation of the stack in our DFT code, 10 runs (363 atoms): 180 to 824 s each on 16 vCPUs (AMD EPYC, Intel Xeon).", "melt, quench and vibrations of the glass with PET-MAD, on its energy's gradient, 6 runs (116 atoms): 4,289 to 5,906 s each on 4 vCPUs (AMD EPYC).", "r²SCAN relaxation of the glass in our DFT code, 6 runs (116 atoms): 348 to 1,208 s each on 16 vCPUs (AMD EPYC, Intel Xeon).", "levels of the glass in our DFT code, once with HSE06 and twice with dielectric-dependent PBE0, 6 runs (116 atoms): 371 to 544 s each on 16 vCPUs (AMD EPYC)."]}